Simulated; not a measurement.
{"formula": "LiTaO3", "space_group": "Pnma", "property": "surface energy and band edges", "of": {"face": "(0 0 1)", "termination": "O (out of 3 O), with half a plane of Li at 1.45 Å, Ta at 1.71 Å, 3 O at 2.40 Å, 2 O (out of 3 O) at 2.82 Å and Ta at 3.53 Å beneath it as cut"}, "method": {"name": "r²SCAN on a slab, with HSE06 for the band edges that are marked so", "program": "dft", "known_error": "In our tests on ten faces, ionisation energies were on average 0.4 eV off in HSE06 and 0.8 in r²SCAN, and up to 1.1 and 1.7 too low (MgO), and seven faces' affinities 0.3 and 0.4 eV off on average, and up to 0.9 and 1.2; the surface energy is untested."}, "notes": ["The band edges are the crystal's own, and leave out the face's states in the gap.", "The cut isn't flat, but goes round some atoms.", "The cut breaks 23.2 Li–O (1.93 to 2.37 Å) and 9.3 Ta–O (2.07 Å) bonds per nm², for the two new faces together.", "The slab is bare and stoichiometric. A learned potential (PET-OMat) chose its cut and starting positions, from which r²SCAN relaxed it, with its middle held. A reconstruction may have been missed.", "The values leave out spin–orbit coupling.", "The remaining notes are on the crystal's structure and ground state.", "In a wide-gap oxide of Ti, V, Nb, Ta, Mo or W, the gap in r²SCAN is typically 0 to 15% below the measured edge of absorption, by our tests."], "caution": "Some of these results are doubtful; see the notes after them.", "structure": {"cell": {"a": 5.076, "b": 8.499, "c": 4.702}, "sites": [["Li", "4a", 0, 0, 0], ["Ta", "4c", 0.0564, 0.25, 0.4431], ["O", "4c", 0.3917, 0.25, 0.6924], ["O", "8d", 0.2022, 0.6023, 0.7068]], "relaxed_in": "r²SCAN", "starting_structure": "a calculated one from the Materials Project", "slab": {"atoms": 100, "thickness_A": 23.5, "surface_cell": {"a": 5.08, "b": 8.5, "gamma": 90.0}}}, "values": {"surface_energy_J_per_m2": 0.91, "ionisation_energy_eV": 8.8, "electron_affinity_eV": 5.61, "ionisation_energy_hse06_eV": 9.68, "electron_affinity_hse06_eV": 5.41, "gap_at_face_eV": 2.6, "filled_surface_states_above_valence_top_eV": 0.58, "tensile_surface_stress_averaged_over_directions_N_per_m": -3.2, "outer_atoms_move_out_from_slab_middle_A": {"O": -0.08}}, "ground_state": {"method": "r²SCAN", "program": "dft", "energy_above_hull_meV_per_atom": 111, "magnetic_order": "none"}, "notes_on_the_results": {"notes": ["Relaxing moves O atoms by up to 1.1 Å, so the values are of a face that has rearranged, and may no longer end as it was cut.", "The surface energy isn't converged with thickness: a thinner slab gives 0.99 J/m².", "The remaining notes are on the crystal's structure and ground state.", "The crystal lies 111 meV per atom above another structure of this formula, a measured one (COD 2101846) in space group R3c."]}, "run_times": {"this_property": ["The learned potential PET-OMat, first guess at the structure, which DFT may not use (20 atoms): 12 s on 4 vCPUs (Intel Xeon).", "The learned potential PET-OMat, screening and relaxations of candidate slabs, 3 runs (at most 128 atoms): from 2.6 min (1 face) to 16 min (12 faces) on 16 vCPUs (AMD EPYC), summing to 24 min.", "r²SCAN relaxation in a fixed cell, 8 runs (cell with vacuum): from 25 s (60 atoms, 8 k-points, 6 steps) to 95 s (100 atoms, 8 k-points, 9 steps) on 16 vCPUs (AMD EPYC), summing to 7.5 min.", "r²SCAN single point, 12 runs (cell with vacuum): from 15 s (60 atoms, 6 k-points) to 56 s (100 atoms, 12 k-points) on 16 vCPUs (AMD EPYC), summing to 5.5 min.", "r²SCAN single point, 3 runs: from 12 s (20 atoms, 72 k-points) to 13 s (40 atoms, 3×3×3 k-mesh) on 4 vCPUs (AMD EPYC), summing to 37 s.", "r²SCAN single point with band energies, 4 runs (cell with vacuum): from 79 s (100 atoms, 12 k-points, bands at 18 k-points) to 1.9 min (100 atoms, 12 k-points, bands at 22 k-points) on 16 vCPUs (AMD EPYC), summing to 6.2 min.", "r²SCAN single point with band energies, 2 runs (20 atoms, bands at 1 k-point): 9 s (32 k-points) and 10 s (54 k-points) on 4 vCPUs (AMD EPYC).", "HSE06 single point (20 atoms, 32 k-points): 7 s on 16 vCPUs (AMD EPYC).", "HSE06 single point, 4 runs (cell with vacuum): from 9.2 min to 18 min (both of those: 60 atoms, 6 k-points) on 16 vCPUs (AMD EPYC), summing to 58 min.", "Together these used 27 vCPU-hours.", "These runs were for 4 cuts of its faces together."]}}